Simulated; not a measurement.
{"formula": "Th3As4", "space_group": "I-43d", "property": "lattice thermal conductivity", "of": {"temperature_K": 600}, "method": {"name": "the phonons' Boltzmann equation with three-phonon, four-phonon and isotope scattering, and wave-like tunnelling between branches, on forces from r²SCAN+rVV10", "program": "The DFT code, phono3py 4.13 and FourPhonon 1.3, with our own scripts for the force constants", "known_error": "In our test of r²SCAN near 300 K on 44 crystals that are bonded in three dimensions, it lay typically 13% above single crystals' measured values and 50% above polycrystals', and one in ten was off by a factor of 2."}, "notes": ["The conductivity is a mean over directions, for the perfect lattice as it is at 0 K, whether or not that survives to this temperature.", "The force constants were fitted to the forces in 56 randomly displaced supercells, with Born charges found by perturbation theory with r²SCAN.", "The strongest bonds set the cubic forces' share, which says little of a loosely held atom.", "The carriers' medians are weighted by the heat that each mode carries, and that of the free path needn't be the product of the other two. These medians follow whichever modes still carry the heat, so more scattering can raise them.", "Branches are counted from the lowest at each wavevector.", "The phonons' mesh has 729 wavevectors, and a listed mode's share of the heat is that of all its equivalent wavevectors together. The modes nearest Γ also stand for the longer waves that the mesh misses, so their shares, and those of the lowest frequencies, depend on the mesh.", "Tunnelling between branches is in the conductivity, and is left out of the shares of the heat and of the medians.", "Wavevectors q are in the reciprocal axes of the conventional cell.", "The vibrations are calculated without spin–orbit coupling, which can shift them with such heavy atoms.", "The remaining notes are on the crystal's structure and ground state.", "With spin–orbit coupling a gap in r²SCAN+rVV10 is usually too narrow, so it needn't be nearer the real one than the gap without."], "caution": "The crystal's structure or ground state is in some doubt; see the notes after the results.", "values": {"conductivity_W_per_m_K": 1.9, "isotopically_pure_conductivity_W_per_m_K": 1.9, "conductivity_in_100_nm_grains_W_per_m_K": 1.5, "frequency_below_which_heat_is_carried_in_100_nm_grains_cm-1": {"50%": 55, "90%": 110}, "percent_of_heat_by_the_lowest_three_branches_in_100_nm_grains": 63, "lattice_thermal_diffusivity_mm2_per_s": 1.1, "isochoric_heat_capacity_MJ_per_m3_K": 1.65, "heat_carriers": {"median_free_path_nm": 15, "median_speed_km_per_s": 2.1, "median_lifetime_ps": 7.6, "percent_of_heat_capacity_that_carries_half_the_heat": 1.4}, "frequency_below_which_heat_is_carried_cm-1": {"50%": 50, "90%": 105}, "percent_of_heat_by_frequency_cm-1": {"0 to 20": 10, "20 to 40": 24, "40 to 60": 28, "60 to 80": 15, "80 to 100": 11, "100 to 120": 7, "over 120": 4}, "percent_of_heat_by_branch": {"1": 23, "2": 17, "3": 29, "4": 3, "5": 1, "6": 2, "7 to 42": 25}, "modes_that_carry_the_most_heat": [{"branch": 3, "at": "q = (1/9, 1/9, 0)", "equivalent_wavevectors": 12, "frequency_cm-1": 26, "speed_km_per_s": 4.2, "lifetime_ps": 28, "percent_of_heat": 10.2}, {"branch": 3, "at": "q = (2/9, 1/9, 1/9)", "equivalent_wavevectors": 24, "frequency_cm-1": 44, "speed_km_per_s": 4.0, "lifetime_ps": 11, "percent_of_heat": 5.2}, {"branch": 1, "at": "q = (1/9, 1/9, 0)", "equivalent_wavevectors": 12, "frequency_cm-1": 14, "speed_km_per_s": 2.4, "lifetime_ps": 38, "percent_of_heat": 4.3}, {"branch": 3, "at": "q = (1/3, 2/9, 1/9)", "equivalent_wavevectors": 48, "frequency_cm-1": 64, "speed_km_per_s": 3.2, "lifetime_ps": 6.7, "percent_of_heat": 3.7}, {"branch": 3, "at": "q = (1/3, 1/9, 0)", "equivalent_wavevectors": 24, "frequency_cm-1": 56, "speed_km_per_s": 3.7, "lifetime_ps": 9.6, "percent_of_heat": 3.6}, {"branch": 2, "at": "q = (1/9, 1/9, 0)", "equivalent_wavevectors": 12, "frequency_cm-1": 15, "speed_km_per_s": 2.5, "lifetime_ps": 24, "percent_of_heat": 3.1}, {"branch": 1, "at": "q = (2/9, 1/9, 1/9)", "equivalent_wavevectors": 24, "frequency_cm-1": 25, "speed_km_per_s": 2.3, "lifetime_ps": 15, "percent_of_heat": 2.3}, {"branch": 3, "at": "q = (2/9, 2/9, 0)", "equivalent_wavevectors": 12, "frequency_cm-1": 50, "speed_km_per_s": 3.9, "lifetime_ps": 9.2, "percent_of_heat": 2.0}], "heat_capacity_weighted_anharmonic_linewidth_percent_of_frequency": 1.4, "cubic_forces_at_classical_thermal_displacements_percent_of_harmonic": 20, "four_phonon_percent_of_heat_carrying_phonons_scattering": 7, "tunnelling_percent_of_conductivity": 8}, "structure": {"cell": {"a": 8.872}, "sites": [["Th", "12a", 0.375, 0, 0.25], ["As", "16c", 0.0782, 0.0782, 0.0782]], "relaxed_in": "r²SCAN+rVV10", "starting_structure": "a calculated one from the Materials Project"}, "ground_state": {"method": "r²SCAN+rVV10", "program": "dft", "energy_above_hull_meV_per_atom": 0, "magnetic_order": "none"}, "notes_on_the_results": {"notes": ["The conductivity would be 8% higher without four-phonon scattering, and unchanged in the relaxation-time approximation.", "Our own correction for the longest sound waves, which phono3py's mesh samples poorly, gives 9% of the conductivity.", "The grains' walls are taken to scatter every phonon. The conductivity in grains includes 0.15 W/(m K) of tunnelling, which was calculated again with the walls' scattering added to the modes' widths.", "Tunnelling isn't calculated again for the mean values without four-phonon scattering and with one isotope of each element, but is held at 0.15 W/(m K).", "By the fitted force constants, the lowest optical mode at Γ is 77 cm⁻¹, with 96% of its kinetic energy on Th; and the lowest mode of the waves that double the cell, at N, is 55 cm⁻¹, moving the atoms mostly across the wavevector, with 79% of its kinetic energy on Th and 21% on As. A mode can be low because its atoms are heavy, so these shares needn't show which atom is held most loosely.", "A separate calculation of its harmonic spectrum, by frozen waves, found no imaginary mode at its own wavevectors.", "The remaining notes are on the crystal's structure and ground state.", "At its size, the gap in r²SCAN+rVV10 is typically 20 to 40% too narrow, by our tests, and can be under half the real one."]}, "run_times": {"this_property": ["Drawing of randomly displaced supercells: 1 s on 4 vCPUs (AMD EPYC).", "r²SCAN+rVV10 single point, 60 runs: from 15 s (56 atoms, 4 k-points) to 62 s (70 atoms, 12 k-points) on 16 vCPUs (AMD EPYC), summing to 32 min.", "r²SCAN DFPT permittivity and Born charges with their ground state (14 atoms, 5×5×5 k-mesh, further k-points of its own for the field's response): 34 s on 16 vCPUs (AMD EPYC).", "phono3py and FourPhonon, phonon Boltzmann transport with three-phonon scattering and randomly sampled four-phonon processes, after a fit of force constants to given forces (14 atoms, 729 three-phonon q-points): 1.9 min on 16 vCPUs (AMD EPYC).", "Together these used 9.3 vCPU-hours."]}}